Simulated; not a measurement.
{"formula": "TiTaC2", "space_group": "R-3m", "property": "electric field gradients and quadrupole couplings", "method": {"name": "r²SCAN", "program": "dft", "known_error": "In our tests on 74 crystals, 83 quadrupole couplings of various elements lay typically 10% from the measured ones, and within 25% four times in five, though small ones can be far off."}, "notes": ["The gradients are for atoms at rest. Vzz is the tensor's principal value of largest size. A coupling is the size of eQVzz/h, for the isotope's tabulated quadrupole moment Q (Stone, IAEA, INDC(NDS)-0833, 2021).", "Spin–orbit coupling is left out, which can move the gradients at and beside Ta. In our tests it moved some heavy elements' by next to nothing, and Bi's in Bi₂Se₃ by over half."], "caution": "Some of these results are doubtful; see the notes after them.", "structure": {"cell": {"a": 3.114, "c": 15.209}, "sites": [["Ti", "3a", 0, 0, 0], ["Ta", "3b", 0, 0, 0.5], ["C", "6c", 0, 0, 0.251]], "relaxed_in": "r²SCAN", "starting_structure": "a calculated one from the Materials Project"}, "values": {"sites": {"Ti": {"Vzz_1e21_V_per_m2": 0.52, "asymmetry": 0.0, "Vzz_axis": "along c", "isotope": "49Ti", "quadrupole_coupling_size_MHz": 3.11, "highest_NQR_line_MHz": 0.666}, "Ta": {"Vzz_1e21_V_per_m2": -2.01, "asymmetry": 0.0, "isotope": "181Ta", "quadrupole_coupling_size_MHz": 154, "highest_NQR_line_MHz": 33.0}, "C": {"Vzz_1e21_V_per_m2": 0.05, "asymmetry": 0.0}}}, "ground_state": {"method": "r²SCAN", "program": "dft", "energy_above_hull_meV_per_atom": 10, "magnetic_order": "none"}, "notes_on_the_results": {"notes": ["At Ta and C, a coarser mesh of k-points may change the gradient by up to a quarter, or by 0.04 × 10²¹ V/m² where it is small.", "The remaining notes are on the crystal's structure and ground state.", "The crystal lies 10 meV per atom above another structure of this formula, one from our own calculations in space group I4_1/amd."]}, "run_times": {"this_property": ["r²SCAN single point with electric field gradients (4 atoms, 23,328 k-points): 10 s on 16 vCPUs (AMD EPYC).", "r²SCAN single point with electric field gradients (4 atoms, 8,788 k-points): 15 s on 4 vCPUs (AMD EPYC).", "Together these used 3.7 vCPU-minutes."]}}